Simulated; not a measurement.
{"formula": "CaIrAs", "space_group": "Cmcm", "property": "electric field gradients and quadrupole couplings", "method": {"name": "r²SCAN", "program": "dft", "known_error": "These runs use's own PAW data, which differ from the ground state's."}, "notes": ["The gradients are for atoms at rest. Vzz is the tensor's principal value of largest size. A coupling is the size of eQVzz/h, for the isotope's tabulated quadrupole moment Q (Stone, IAEA, INDC(NDS)-0833, 2021).", "Spin–orbit coupling is left out, which can move the gradients at and beside Ir. In our tests it moved some heavy elements' by next to nothing, and Bi's in Bi₂Se₃ by over half."], "caution": "Some of these results are doubtful; see the notes after them.", "values": {"sites": {"Ca": {"Vzz_1e21_V_per_m2": 0.79, "asymmetry": 0.3, "isotope": "43Ca", "quadrupole_coupling_size_MHz": 0.78, "highest_NQR_line_MHz": 0.166}, "Ir": {"Vzz_1e21_V_per_m2": 11.8, "asymmetry": 0.67, "Vzz_axis": "along b", "isotope": "191Ir", "quadrupole_coupling_size_MHz": 234, "highest_NQR_line_MHz": 125}, "As": {"Vzz_1e21_V_per_m2": 5.06, "asymmetry": 0.62, "isotope": "75As", "quadrupole_coupling_size_MHz": 38.0, "highest_NQR_line_MHz": 20.2}}}, "structure": {"cell": {"a": 3.738, "b": 10.729, "c": 5.677}, "sites": [["Ca", "4c", 0, 0.3145, 0.25], ["Ir", "4a", 0, 0, 0], ["As", "4c", 0, 0.5974, 0.25]], "relaxed_in": "r²SCAN", "starting_structure": "a calculated one from the Alexandria database"}, "ground_state": {"method": "r²SCAN", "program": "dft", "energy_above_hull_meV_per_atom": 35, "magnetic_order": "none"}, "notes_on_the_results": {"notes": ["By Löwdin's projections in the DFT code, Ir's d orbitals hold 8.16 electrons, and dxy + dx²−y² − (dxz + dyz)/2 − dz² is −0.24, with z along the axis of Vzz. These counts move charge from anions to cations, so they compare only between sites with like neighbours, and to about 0.03 electron. A positive imbalance makes Vzz more positive, but uneven p orbitals, which aren't counted, often outweigh it.", "The gradient at Ir is less sure than the known error says.", "At Ca and As, a coarser mesh of k-points may change the gradient by up to a quarter, or by 0.04 × 10²¹ V/m² where it is small."]}, "run_times": {"this_property": ["r²SCAN single point with electric field gradients (6 atoms, 3,456 k-points): 69 s on 4 vCPUs (Intel Xeon).", "r²SCAN single point with electric field gradients on a coarser k-mesh as a check (6 atoms, 1,536 k-points): 48 s on 4 vCPUs (Intel Xeon).", "r²SCAN single point (6 atoms, 750 k-points): 25 s on 4 vCPUs (AMD EPYC).", "Together these used 9.5 vCPU-minutes."]}}